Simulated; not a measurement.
{"formula": "Sr3Au3Ga", "space_group": "C2/m", "property": "plasma frequency and Fermi velocity", "method": {"name": "r²SCAN", "program": "The DFT code and BoltzTraP2 26.3.1", "known_error": "In our tests on 28 metals, its plasma frequencies missed the measured ones by 13% in the median and were mostly too high, most of all in the magnets Fe and FeSn, at 1.7 and 2.6 times the measured."}, "notes": ["BoltzTraP2 interpolated the bands from 3032 irreducible k-points. The sums over the Fermi surface are at 300 K, without spin–orbit coupling. The plasma frequency is Drude's, unscreened. All electrons are taken to have one mean free path λ, which isn't calculated. Correlations that make electrons heavier are left out."], "structure": {"cell": {"a": 11.622, "b": 4.458, "c": 15.711, "beta": 109.99}, "sites": [["Sr", "4i", 0.0285, 0, 0.3881], ["Sr", "4i", 0.103, 0, 0.9215], ["Sr", "4i", 0.2451, 0, 0.2336], ["Au", "4i", 0.3569, 0, 0.4544], ["Au", "4i", 0.388, 0, 0.9214], ["Au", "4i", 0.4608, 0, 0.7602], ["Ga", "4i", 0.2583, 0, 0.5968]], "relaxed_in": "r²SCAN", "starting_structure": "a calculated one from the Alexandria database"}, "values": {"plasma_frequency_eV": 2.97, "rms_fermi_velocity_1e5_m_per_s": 3.94, "resistivity_times_mean_free_path_1e-16_ohm_m2": 24.4, "lowest_plasma_frequency_eV": 2.04, "highest_plasma_frequency_eV": 3.5, "resistivity_times_mean_free_path_along_best_axis_1e-16_ohm_m2": 17.5, "resistivity_times_mean_free_path_along_worst_axis_1e-16_ohm_m2": 45.4}, "ground_state": {"method": "r²SCAN", "program": "dft", "energy_above_hull_meV_per_atom": 33, "magnetic_order": "none"}, "notes_on_the_results": {"notes": ["The plasma frequency is 3.50 eV along b, 3.17 at 15° from the normal to the ab plane and 2.04 at 15° from a, with a root mean square of 2.97. On their own k-mesh, these sums have 0.59 states per eV and atom at the Fermi level.", "The resistivity times λ is 17.5 × 10⁻¹⁶ Ω m² along b, 22.9 at 14° from the normal to the ab plane and 45.4 at 14° from a, with a harmonic mean of 24.4."]}, "run_times": {"this_property": ["r²SCAN single point with band energies, 12 runs (14 atoms, 120 k-points): from 31 s (bands at 64 k-points) to 3.0 min (bands at 1,011 k-points) on 16 vCPUs (Intel Xeon), summing to 18 min.", "BoltzTraP2, band interpolation and Boltzmann transport, 5 runs (14 atoms, 8 bands): from 2 s (64 irreducible k-points) to 45 s (3,032 irreducible k-points) on 4 vCPUs (AMD EPYC), summing to 60 s.", "Together these used 4.9 vCPU-hours."]}}